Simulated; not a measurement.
{"formula": "TiCuB", "space_group": "Cmcm", "property": "optical response and colour of a metal", "method": {"name": "r²SCAN", "program": "dft", "known_error": "In our tests on 21 metals, its reflectance near 633 nm missed the measured one by 4 percentage points in the median, but by 19 to 28 in copper, TiN and AuAl₂, and in an earlier test by 38 in VN."}, "notes": ["The spectrum is that of independent particles, without local fields or spin–orbit coupling. The free electrons' damping isn't calculated, but taken as 0.1 eV. The transitions between bands are smeared by 0.1 eV, and their lifetimes, which would smooth peaks and dips, are left out.", "A reflectance is a flat surface's at normal incidence, and the colour is that of its mirror reflection in daylight. They and ε are means over polarisations. The film is free-standing and has that mean ε, and the sunlight is AM1.5G. The sphere is far smaller than the wavelength, and a value for a range is a mean over photon energy. The dip is the lowest clear local minimum from 390 to 750 nm, and its place is only rough.", "r²SCAN puts the filled d bands of Cu too high, so any transitions from them begin too low, in a true metal by some tenths of an eV.", "The lowest plasmon is taken as the first energy at which ε₁ rises through zero with an ε₂ under 2, or under 5 if that zero is sharp. The strongest peak of energy loss can lie far higher. Over 8 eV ε₁ often grazes zero, so the plasmon can be many eV wide, and another zero could have counted. Its energy hasn't been tested against measurement."], "values": {"unscreened_plasma_energy_of_free_electrons_eV": 3.8, "least_unscreened_plasma_energy_over_polarisations_eV": 1.95, "polarisation_of_plasmon_and_onset": "along a", "lowest_plasmon_eV": 18.51, "interband_onset_eV": null, "reflectance_percent": {"450 nm": 48, "550 nm": 51, "633 nm": 49, "650 nm": 49}, "permittivity_at_633_nm": {"ε1": 7.5, "ε2": 20}, "dip_in_reflectance": {"wavelength_nm": 460, "reflectance_percent": 48}, "interband_ε2": {"0.5 eV": 18, "0.75 eV": 17, "1 eV": 19, "1.25 eV": 23, "1.5 eV": 22, "2 eV": 20, "3 eV": 17, "5 eV": 9.3}, "colour_CIELAB": {"L*": 76, "a*": -1, "b*": 2, "C*": 2}, "sunlight_absorbed_by_an_opaque_piece_percent": 48, "daylight_through_a_10_nm_film_percent": 21, "width_of_hyperbolic_range_eV": 0.14, "absorption_of_a_small_sphere_in_water_um2_per_um3": {"400 to 700 nm": 12, "700 to 1350 nm": 4.8}, "mean_interband_ε2_from_800_to_2500_nm": 20}, "structure": {"cell": {"a": 3.252, "b": 13.243, "c": 3.007}, "sites": [["Ti", "4c", 0, 0.0922, 0.25], ["Cu", "4c", 0, 0.2952, 0.25], ["B", "4c", 0, 0.466, 0.25]], "relaxed_in": "r²SCAN", "starting_structure": "a calculated one from the Alexandria database"}, "ground_state": {"method": "r²SCAN", "program": "dft", "energy_above_hull_meV_per_atom": 0, "magnetic_order": "none"}, "notes_on_the_results": {"notes": ["The free electrons' plasma energy is 3.80 eV (4.6 along a, 2.0 along b and 4.3 along c). The plasmon is given for light polarised along a, where the crystal conducts best. That polarisation's ε₁ first rises through zero at 0.91 eV, but with an ε₂ of 21 that is too damped to count as a plasmon. The lowest zero that is sharp, or has little loss, is the plasmon at 18.51 eV.", "Up to 8 eV, the mean ε₂ of the transitions between bands has a local peak of 24 at 1.3 eV. For light polarised along a, the ε₂ of the transitions between bands is already over 1 at 0.3 eV, the lowest energy that is looked at, so no onset is given. A clear window, in which it stays under 1 just above the plasmon, is looked for only where the plasmon lies under 5 eV.", "At 633 nm, by axis, ε is 3.8 + 14i along a, 10 + 30i along b and 8.6 + 18i along c. Depending on the polarisation, it reflects 44% along a, 56% along b and 47% along c, a contrast of 12 points.", "The absorption of a small sphere of it in water has no strong, clear peak between 0.5 and 5 eV, but rises to 53 μm² per μm³ by 5 eV. The sphere's plasmon needs ε₁ near −3.5 and a small ε₂.", "From 0.46 eV to 0.60 eV the crystal is hyperbolic: ε₁ is negative for one polarisation and positive for another, and in both larger in size than ε₂. The loss matters least at 0.55 eV, where ε is −40 + 34i along a, 22 + 17i along b and −33 + 27i along c. Its lower end is set by the positive ε₁, and just beyond it ε is 19 + 19i along b. Its upper end is set by the negative ε₁, and just beyond it ε is −29 + 30i along a."]}, "run_times": {"this_property": ["r²SCAN single point with independent-particle optics (6 atoms, 896 k-points, 33 empty bands): 19 min on 4 vCPUs (AMD EPYC)."]}}